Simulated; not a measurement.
{"formula": "Ti6ZnBi2", "space_group": "P-62m", "property": "relaxed structure and formation energy", "method": {"name": "r²SCAN", "program": "dft", "known_error": "On compounds other than oxides and halides in our tests, it missed measured formation enthalpies by 0.06 eV per atom and volumes by 1.6% on average. Its competing phases and elements may have used any of our builds. Put on one zero, their energies agreed within 0.13 meV per atom in nine of ten, but about one magnetic run in fifty ended in another state."}, "notes": ["A learned potential took the relaxation's first steps, and DFT finished it. No distortion of lower symmetry was looked for, except any that an order of spins or orbitals brings, so the crystal may be unstable against one.", "The values with spin–orbit coupling rest on a further run, with no atom moved and the spins started along c. All the others leave it out. In our tests on four compounds of Pb, formation energies lay 0.12 eV per atom below measured enthalpies on average without the coupling, and 0.03 below with it.", "The hull is built from a list of measured and predicted phases of these elements, in the same method. Most of those were relaxed by a learned potential and then loosely by DFT, which in a few left the potential's cell as it was.", "In our tests the cohesive energies of 22 transition metals missed by 0.4 eV per atom on average, and a compound carries its elements' errors in proportion.", "Without spin–orbit coupling, which lowers free atoms of Tl, Pb, Bi and Po, the cohesive energy is too high.", "The states at the Fermi level are averaged over about 0.1 eV.", "A label such as Ti1 counts that element's sites, in the structure's order.", "The formation energy is relative to ω-Ti (lower in r²SCAN than its usual form), hcp Zn and rhombohedral Bi.", "Our list of phases has no other structure of this formula, so none was compared."], "caution": "Some of these results are doubtful; see the notes after them.", "values": {"formation_energy_eV_per_atom": -0.19, "energy_above_hull_meV_per_atom": 36, "cohesive_energy_eV_per_atom": 3.98, "band_gap_eV": 0.0, "states_at_fermi_level_per_eV_per_atom": 0.61, "unenhanced_sommerfeld_coefficient_mJ_per_K2_per_mol_of_atoms": 1.45, "density_g_per_cm3": 7.55, "volume_Å3_per_atom": 18.84, "magnetic_order": "antiferromagnetic", "kind_of_order_is_decided_in_this_method": false, "net_moment_μB_per_formula_unit": 0.0, "formation_energy_with_spin_orbit_eV_per_atom": -0.168, "band_gap_with_spin_orbit_eV": 0.0, "states_at_fermi_level_with_spin_orbit_per_eV_per_atom": 0.62, "dimensions_of_bonding": 3, "is_polar": false, "nearest_neighbours_Å": {"Ti–Zn": 2.51, "Ti–Bi": 2.85}, "neighbours": {"Ti1": "1 Zn at 2.79 Å, 4 Bi at 2.92 Å and 6 Ti (4 at 3.07 and 2 at 3.34 Å)", "Ti2": "2 Zn at 2.51 Å (96° apart), 2 Bi at 2.85 Å and 8 Ti (2 at 2.92, 4 at 3.07 and 2 at 3.34 Å)", "Zn": "9 Ti (6 at 2.51 and 3 at 2.79 Å) [tricapped trigonal prism]", "Bi": "9 Ti (3 at 2.85 and 6 at 2.92 Å)"}, "shortest_distances_of_other_pairs_Å": {"Zn–Zn": 3.73, "Bi–Bi": 3.73}, "lowest_mixture_of_other_formulas": [{"formula": "Ti3Bi", "space_group": "C2/m", "share_of_atoms": 0.444, "formation_energy_eV_per_atom": -0.189, "structure_is_from": "our own calculations"}, {"formula": "Ti2Bi", "space_group": "I4/mmm", "share_of_atoms": 0.333, "formation_energy_eV_per_atom": -0.248, "structure_is_from": "the Materials Project"}, {"formula": "TiZn", "space_group": "P4/mmm", "share_of_atoms": 0.222, "formation_energy_eV_per_atom": -0.263, "structure_is_by_analogy": true}], "energy_above_that_mixture_meV_per_atom": 36}, "structure": {"cell": {"a": 7.249, "c": 3.726}, "sites": [["Ti", "3f", 0.3849, 0, 0], ["Ti", "3g", 0.7672, 0, 0.5], ["Zn", "1a", 0, 0, 0], ["Bi", "2d", "1/3", "2/3", 0.5]], "relaxed_in": "r²SCAN", "before_relaxation": {"source": "a calculated one from the Open Quantum Materials Database", "space_group": "P-62m", "cell": {"a": 7.285, "c": 3.708}, "sites": [["Ti", "3f", 0.3821, 0, 0], ["Ti", "3g", 0.7666, 0, 0.5], ["Zn", "1a", 0, 0, 0], ["Bi", "2d", "1/3", "2/3", 0.5]]}}, "notes_on_the_results": {"notes": ["The magnetic order is undecided, since the lowest states are too close to rank with confidence. DFT often gives a metal weak moments that the real one lacks, so this one's may not be real."]}, "run_times": {"relaxation_and_ground_state": ["The learned potential PET-MAD, first guess at the structure, which DFT may not use (9 atoms): 11 s on 4 vCPUs (AMD EPYC).", "r²SCAN single point, 10 runs (9 atoms): from 11 s (396 k-points, light settings) to 51 s (637 k-points, spin-polarised) on 4 vCPUs (AMD EPYC), summing to 4.8 min.", "r²SCAN single point, 6 runs (spin-polarised): from 24 s (9 atoms, 396 k-points, light settings) to 60 s (18 atoms, 312 k-points) on 16 vCPUs, summing to 4.3 min.", "r²SCAN relaxation (9 atoms, 250 k-points, spin-polarised, 6 steps): 23 s on 16 vCPUs (Intel Xeon).", "r²SCAN single point with band energies (18 atoms, 312 k-points, bands at 147 k-points, spin-polarised): 1.9 min on 16 vCPUs (Intel Xeon).", "r²SCAN single point with density of states (18 atoms, 64 k-points, 512-point k-mesh for the density of states, spin-polarised): 39 s on 16 vCPUs (AMD EPYC).", "r²SCAN+SOC single point with density of states (18 atoms, 64 k-points, 512-point k-mesh for the density of states): 2.1 min on 16 vCPUs (AMD EPYC).", "Together these used 2.8 vCPU-hours."]}}